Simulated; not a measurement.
{"property": "formation energy and charge levels of a defect in a 2D semiconductor or insulator", "host": "monolayer MoTe₂ (2H)", "formula": "MoTe2", "defect": "an interstitial of Ti inside the layer", "symbol": "Ti_i", "series": ["Interstitials in monolayer MoTe₂, with what is put in changing", "Monolayers with Ti as an interstitial, with the host changing"], "method": "Plane-wave PAW DFT in our DFT code, on a free-standing monolayer that repeats only in its plane, with no symmetry and no vibrations. r²SCAN+rVV10 made 103 rough relaxations in a cell of 36 sites at one k-point, from different sites, remade bonds, random moves and net spins, and from the lowest neutral shapes among 120 relaxations in the learned potential PET-MAD and in another. r²SCAN+rVV10 relaxed the lowest few at each charge in the main cell of 108 sites at Γ, and HSE06, which has no dispersion here, relaxed the lowest few of those, and each charge's shape at the next. r²SCAN+rVV10 also tried HSE06's lowest. rev-vdW-DF2 relaxed only r²SCAN+rVV10's lowest, or failing that HSE06's. Each of these three functionals has its own lattice, which is held. Forces were brought under 0.025 eV/Å. The charges from −2 to +2 were tried. The screened hybrid is a single point on HSE06's structure. It is r²SCAN with a share of exact exchange that follows the sheet's calculated screening, from 5% at short range to 100% at long range. Spin–orbit coupling is only in the values that name it, which are single points with any moment along the normal. Each listed charge's lowest state in the main cell was tested by our DFT code's search for lower electronic states. A charged cell is corrected to a lone defect by our own form of the dielectric-slab correction (after Komsa and others, Phys. Rev. X 4, 031044), with r²SCAN+rVV10's static polarisabilities and the far atoms' potentials.", "lab_check_and_known_error": "This kind missed its lab check for levels, sites and ionisation energies, and passed it for the type of doping. The levels were measured by tunnelling in Mo and W dichalcogenides on substrates, while these sheets are free, and are themselves uncertain by 0.1 to 0.35 eV. With spin–orbit shifts added, HSE06's one-electron levels missed 21 measured depths by 0.30 eV on average (14% of the gap, against a mark of 10%), mostly by being shallower, and ordered 87% of clearly different pairs rightly. Its charge transition levels missed 12 by 0.29 eV (15%), the screened hybrid's by 0.27 (14%), and both ordered only 55% rightly. HSE06 had the measured type of doping in 24 of 26 cases, and the site, shape or spin in 10 of 14, some of them measured on thicker crystals, and two hosts' ionisation energies missed by 3% on average. Before doubtful measurements were set aside those were 25 of 29, 10 of 15 and, for three hosts, 6%. No formation energy was checked against a measurement. In r²SCAN+rVV10, and mostly in Mo and W dichalcogenides, a cell about twice as large moved formation energies and levels by 0.02 eV on average (under 1% of the mean energy or gap), though a shallow carrier's can move by 0.2. In that functional VASP repeated 49 formation energies to 0.02 eV on average (0.7% of their mean size), and 99 levels to under 0.01 eV (0.3% of the gap). In 59 cases from across this kind, a search with three times the starts found an HSE06 state that was over 0.1 eV lower (4% of a typical gap) at 10 of 195 charges, by up to 0.85 eV, though at none in a Mo or W dichalcogenide.", "definitions": "A defect counts as named while its guests stay near their sites and no other atom leaves its own by most of a bond. Other defects of the same atoms, such as swaps, weren't searched in full. Charge transition levels are thermodynamic, between the lowest shapes and spins found at each charge, and include the weakly screened energy of charging a sheet in vacuum. Of the band gaps, only the screened hybrid's and G₀W₀'s have that energy too, so a level just beyond another method's edge (a negative depth) can be inside a free sheet's gap. The screened hybrid's depths can be a few tenths of an eV too large, as its gap is mostly wider than G₀W₀'s and lacks spin–orbit coupling. A substrate or a dielectric would narrow the gap, and make donors and acceptors shallower. A carrier spreads over the cell if its mean weight on the outer half of the atoms is over 60% of that on all. A charge that is only such a carrier isn't counted, and a method that doesn't hold a charge has no value for its levels. A defect that is positive at mid-gap acts as a donor, and one that is negative as an acceptor, while a neutral one may still be a deep trap. There two charges are given where a level lies within 0.1 eV, and a neutral defect's spread carrier counts as given up. The screening length is 2π times the in-plane polarisability. One-electron levels are Kohn–Sham eigenvalues above that method's valence band, aligned by the far atoms with no charge correction. They're among the ten bands on either side of the last filled one, less those that spread over the cell. Without spin or spin–orbit coupling each holds two electrons. HSE06's solid reservoirs have r²SCAN+rVV10's cells, which are scaled to its own minimum unless they hold layers, chains or molecules. In a limit that is rich in one of the host's elements, the monolayer sets the other's, and no further compound is considered. A method in which the monolayer is unstable against its elements has no such limits. Heights count from the bent sheet, and nearest atoms are in Å from the defect's middle, with z along the normal. Moments are Hirshfeld's. A small v is a vacancy.", "notes": ["Ti_i(+1) ended with other moments in r²SCAN+rVV10 with spin–orbit coupling than it started with.", "Ti_i(-1) has opposed moments in HSE06, which favours them, so it may be a broken-symmetry stand-in for the true spin state. Its largest moment is 0.8 μB there, and 0.4 in r²SCAN+rVV10.", "Ti_i(-2) has opposed moments in HSE06, which favours them, so it may be a broken-symmetry stand-in for the true spin state. Its largest moment is 0.7 μB there, and 0.4 in r²SCAN+rVV10.", "In HSE06 the level to the charge +2 lies well inside the valence band, and isn't listed."], "host_values": {"lattice_constants_Å": {"HSE06": [3.512], "r²SCAN+rVV10": [3.54], "rev-vdW-DF2": [3.538]}, "bonds_in_HSE06_Å": {"Mo–Te": [2.7]}, "band_gap_eV": {"HSE06": 1.57, "screened hybrid": 1.9, "r²SCAN+rVV10": 1.17, "rev-vdW-DF2": 1.11, "r²SCAN+rVV10 with spin–orbit coupling": 1.04, "G₀W₀ from r²SCAN, on HSE06's structure": 1.67}, "valence_band_from_the_vacuum_eV": {"HSE06": -5.22, "screened hybrid": -5.4, "r²SCAN+rVV10": -5.08, "rev-vdW-DF2": -5.08, "r²SCAN+rVV10 with spin–orbit coupling": -4.95}, "static_screening_length_in_r²SCAN+rVV10_Å": 67.6, "carriers_trapped_by_the_perfect_sheet": {"about": "In the same cells and methods, the sheet with no defect was searched for a pair of holes or of electrons that traps itself, from joined atoms and broken bonds, and in HSE06 for a single carrier, from a few distortions. A positive depth means that they are lower trapped than in the band, and a negative one that the state is metastable. No barrier to trapping was calculated, and none of this was checked against a measurement.", "states": [{"carriers": "an electron", "structure_in_HSE06": "No bond is made or broken. The largest moment is 0.78 μB, on Mo.", "transition": "(0/-1)", "below_the_conduction_band_eV": {"HSE06": -0.06, "screened hybrid": 0.02}}, {"carriers": "two electrons", "structure_in_HSE06": "No bond is made or broken. The largest moment is 0.80 μB, on Mo.", "transition": "(0/-2)", "below_the_conduction_band_eV": {"HSE06": -0.33, "screened hybrid": -0.24}}]}, "formation_energy_eV_per_formula_unit": {"HSE06": -1.0, "r²SCAN+rVV10": -0.66, "rev-vdW-DF2": -0.53}}, "formation_energy_when_neutral_eV": {"from hcp Ti": {"HSE06": 0.28, "r²SCAN+rVV10": 0.44, "rev-vdW-DF2": 0.59}}, "energy_released_as_the_free_neutral_atom_joins_the_sheet_eV": {"HSE06": 3.81, "r²SCAN+rVV10": 4.44, "rev-vdW-DF2": 4.82}, "charge_with_the_Fermi_level_at_mid_gap": {"HSE06": "0", "screened hybrid": "0", "r²SCAN+rVV10": "0", "rev-vdW-DF2": "0"}, "charges_stable_within_the_gap": {"HSE06": [0, -1], "screened hybrid": [1, 0, -1]}, "charge_transition_levels": [{"transition": "(+1/0)", "from_the_vacuum_eV": {"HSE06": -5.22, "screened hybrid": -5.13, "r²SCAN+rVV10": -5.17, "rev-vdW-DF2": -5.19, "r²SCAN+rVV10 with spin–orbit coupling": -5.14}, "above_the_valence_band_eV": {"HSE06": 0.0, "screened hybrid": 0.27, "r²SCAN+rVV10": -0.09, "rev-vdW-DF2": -0.11, "r²SCAN+rVV10 with spin–orbit coupling": -0.2}, "below_the_conduction_band_eV": {"HSE06": 1.57, "screened hybrid": 1.63, "r²SCAN+rVV10": 1.26, "rev-vdW-DF2": 1.22, "r²SCAN+rVV10 with spin–orbit coupling": 1.24}}, {"transition": "(0/-1)", "from_the_vacuum_eV": {"HSE06": -3.95, "screened hybrid": -3.83, "r²SCAN+rVV10": -3.89, "rev-vdW-DF2": -3.85, "r²SCAN+rVV10 with spin–orbit coupling": -3.88}, "above_the_valence_band_eV": {"HSE06": 1.27, "screened hybrid": 1.57, "r²SCAN+rVV10": 1.19, "rev-vdW-DF2": 1.23, "r²SCAN+rVV10 with spin–orbit coupling": 1.07}, "below_the_conduction_band_eV": {"HSE06": 0.3, "screened hybrid": 0.33, "r²SCAN+rVV10": -0.01, "rev-vdW-DF2": -0.12, "r²SCAN+rVV10 with spin–orbit coupling": -0.03}}, {"transition": "(-1/-2)", "from_the_vacuum_eV": {"HSE06": -3.46, "screened hybrid": -3.41, "r²SCAN+rVV10": -3.46, "rev-vdW-DF2": -3.53, "r²SCAN+rVV10 with spin–orbit coupling": -3.44}, "above_the_valence_band_eV": {"HSE06": 1.75, "screened hybrid": 1.99, "r²SCAN+rVV10": 1.62, "rev-vdW-DF2": 1.55, "r²SCAN+rVV10 with spin–orbit coupling": 1.51}, "below_the_conduction_band_eV": {"HSE06": -0.18, "screened hybrid": -0.09, "r²SCAN+rVV10": -0.45, "rev-vdW-DF2": -0.45, "r²SCAN+rVV10 with spin–orbit coupling": -0.47}, "notes_on_the_results": {"caution": ["In HSE06 and the screened hybrid the perfect sheet's own level for trapped electrons is deeper than this one or within 0.2 eV of it, so in this step the defect holds them little better, if at all."]}}], "agreement_of_the_methods": "HSE06, r²SCAN+rVV10 and rev-vdW-DF2 agree on the sign of the formation energy from the elements, and span 0.31 eV, or 53% of the largest. HSE06, screened hybrid, r²SCAN+rVV10 and rev-vdW-DF2 agree on its charge at mid-gap. From the vacuum, the 4 functionals' (+1/0) levels span 0.09 eV, or 6% of HSE06's gap. From the vacuum, the 4 functionals' (0/-1) levels span 0.12 eV, or 8% of HSE06's gap. From the vacuum, the 4 functionals' (-1/-2) levels span 0.12 eV, or 8% of HSE06's gap.", "states": [{"charge": 1, "method": "HSE06", "net_spin_μB": 1, "structure": "One Mo lies in the sheet's middle plane, in a hollow, with 1 Ti at 2.49 Å, 2 Mo at 2.52 Å and 6 Te at 2.70 (×4) and 2.77 (×2) Å. One Ti lies 0.61 Å sideways from a site of Mo, with 5 Mo at 2.49, 3.02 (×2) and 3.66 (×2) Å and 6 Te at 2.58 (×2) and 3.04 (×4) Å.", "largest_moments_μB": ["Ti 0.38", "Mo 0.35", "Mo 0.10", "Mo 0.10", "Mo -0.09", "Mo -0.09", "Mo 0.06"], "Bader_charges_e": ["Mo +0.40", "Ti +1.34"], "one_electron_levels_in_the_gap_eV": {"HSE06": ["1.18: up, empty, 63% on Mo, 30% on Te, 7% on Ti", "1.43: up, empty, 67% on Mo, 31% on Te", "0.60: down, empty, 57% on Mo, 25% on Te, 18% on Ti", "1.28: down, empty, 63% on Mo, 31% on Te, 7% on Ti", "1.48: down, empty, 67% on Mo, 31% on Te"], "r²SCAN+rVV10 with spin–orbit coupling": ["0.15: empty", "0.76: empty", "0.83: empty", "0.91 (×2): empty"]}, "charge_correction_eV": 0.66, "nearest_atoms": ["Mo 0.00 -1.25 0.00", "Ti 0.00 1.25 0.00", "Mo -2.14 -2.58 0.00", "Mo 2.14 -2.58 0.00", "Te 0.00 2.87 2.00", "Te 0.00 2.87 -2.00", "Te -1.86 -0.39 1.77", "Te -1.86 -0.39 -1.77", "Te 1.86 -0.39 1.77", "Te 1.86 -0.39 -1.77", "Te 0.00 -3.42 1.72", "Te 0.00 -3.42 -1.72", "Mo 1.75 3.71 0.00", "Mo -1.75 3.71 0.00", "Mo -3.61 0.69 0.00", "Mo 3.61 0.69 0.00"], "next_states_found": [{"higher_by_eV": {"HSE06": 0.15}, "net_spin_μB": 1, "structure": "One Mo lies in the sheet's middle plane, in a hollow, with 2 Mo at 2.56 and 2.59 Å, 6 Te at 2.68 (×2), 2.71 (×2) and 2.82 (×2) Å and 1 Ti at 2.84 Å. One Ti lies in the sheet's middle plane, in a hollow, with 4 Mo at 2.58, 2.82, 2.84 and 3.69 Å and 6 Te at 2.64 (×2), 2.81 (×2) and 3.05 (×2) Å. A site of Mo is empty, and around it Te–Te is 3.52, 3.69, 3.78 (×2), 3.81 (×2), 3.85 and 3.88 (×2) Å, against 3.51 and 3.57 Å in the perfect sheet."}, {"higher_by_eV": {"HSE06": 0.3}, "net_spin_μB": 3, "structure": "One Mo lies in the sheet's middle plane, in a hollow, with 2 Mo at 2.59 Å, 6 Te at 2.68 (×2), 2.72 (×2) and 2.81 (×2) Å and 1 Ti at 2.82 Å. One Ti lies in the sheet's middle plane, in a hollow, with 4 Mo at 2.61, 2.82, 2.88 and 3.72 Å and 6 Te at 2.62 (×2), 2.84 (×2) and 3.07 (×2) Å. A site of Mo is empty, and around it Te–Te is 3.51, 3.63, 3.76 (×2), 3.81, 3.85 (×2) and 3.94 (×2) Å, against 3.51 and 3.57 Å in the perfect sheet."}]}, {"charge": 0, "method": "HSE06", "net_spin_μB": 0, "structure": "One Mo lies in the sheet's middle plane, in a hollow, with 1 Ti at 2.46 Å, 2 Mo at 2.51 Å and 6 Te at 2.71 (×4) and 2.74 (×2) Å. One Ti lies 0.53 Å sideways from a site of Mo, with 5 Mo at 2.46, 3.12 (×2) and 3.65 (×2) Å and 6 Te at 2.60 (×2) and 2.98 (×4) Å.", "Bader_charges_e": ["Mo +0.38", "Ti +1.36"], "one_electron_levels_in_the_gap_eV": {"HSE06": ["1.33: empty, 65% on Mo, 29% on Te, 6% on Ti"], "r²SCAN+rVV10 with spin–orbit coupling": ["0.88 (×2): empty"]}, "nearest_atoms": ["Mo 0.00 -1.23 0.00", "Ti 0.00 1.23 0.00", "Mo -2.15 -2.52 0.00", "Mo 2.15 -2.52 0.00", "Te 0.00 2.94 1.96", "Te 0.00 2.94 -1.96", "Te -1.86 -0.31 1.75", "Te -1.86 -0.31 -1.75", "Te 1.85 -0.31 1.75", "Te 1.85 -0.31 -1.75", "Te 0.00 -3.35 1.74", "Te 0.00 -3.35 -1.74", "Mo 1.77 3.80 0.00", "Mo -1.77 3.80 0.00", "Mo 3.61 0.79 0.00", "Mo -3.62 0.79 0.00"], "next_states_found": [{"higher_by_eV": {"HSE06": 0.08}, "net_spin_μB": 0, "structure": "One Ti lies in the sheet's middle plane, in a hollow, with 3 Mo at 2.44 Å and 6 Te at 2.72 Å."}, {"higher_by_eV": {"HSE06": 0.37}, "net_spin_μB": 2, "structure": "One Mo lies in the sheet's middle plane, in a hollow, with 2 Mo at 2.58 Å, 6 Te at 2.68 (×2), 2.73 (×2) and 2.82 (×2) Å and 1 Ti at 2.91 Å. One Ti lies in the sheet's middle plane, in a hollow, with 3 Mo at 2.58, 2.66 and 2.91 Å and 6 Te at 2.68 (×2), 2.79 (×2) and 2.92 (×2) Å. A site of Mo is empty, and around it Te–Te is 3.51, 3.66, 3.72, 3.75 (×2), 3.84 (×2) and 3.92 (×2) Å, against 3.51 and 3.57 Å in the perfect sheet."}]}, {"charge": -1, "method": "HSE06", "net_spin_μB": 1, "structure": "One Mo lies in the sheet's middle plane, in a hollow, with 2 Mo at 2.58 Å, 6 Te at 2.67 (×2), 2.73 (×2) and 2.82 (×2) Å and 1 Ti at 2.89 Å. One Ti lies in the sheet's middle plane, in a hollow, with 3 Mo at 2.59, 2.69 and 2.89 Å and 6 Te at 2.66 (×2), 2.80 (×2) and 2.94 (×2) Å. A site of Mo is empty, and around it Te–Te is 3.50, 3.64, 3.73 (×3), 3.84 (×2) and 3.92 (×2) Å, against 3.51 and 3.57 Å in the perfect sheet.", "largest_moments_μB": ["Mo 0.85", "Mo -0.71", "Mo 0.53", "Mo 0.12", "Mo -0.11", "Mo 0.07", "Mo -0.06"], "Bader_charges_e": ["Mo +0.52", "Ti +1.33"], "one_electron_levels_in_the_gap_eV": {"HSE06": ["0.20: up, filled, 69% on Mo, 29% on Te", "0.36: up, filled, 61% on Mo, 32% on Te, 6% on Ti", "1.38: up, empty, 72% on Mo, 25% on Te", "1.55: up, empty, 65% on Mo, 31% on Te", "0.33: down, filled, 66% on Mo, 31% on Te", "1.23: down, empty, 65% on Mo, 27% on Te, 8% on Ti", "1.50: down, empty, 72% on Mo, 22% on Te, 6% on Ti"], "r²SCAN+rVV10 with spin–orbit coupling": ["0.04: filled", "0.17: filled", "0.34 (×2): filled", "0.82: empty", "0.93: empty", "1.00: empty", "1.03: empty"]}, "charge_correction_eV": 0.63, "nearest_atoms": ["Mo 1.46 0.36 0.00", "Ti -1.42 0.17 0.00", "Mo 3.77 -0.79 0.00", "Mo 1.70 2.93 0.00", "Mo -3.83 -0.79 0.00", "Te -1.94 -1.66 1.87", "Te -1.94 -1.66 -1.87", "Te 1.79 -1.63 1.75", "Te 1.79 -1.63 -1.75", "Mo -1.77 2.83 0.00", "Te -0.01 1.75 1.82", "Te -0.01 1.75 -1.82", "Te 3.42 1.46 1.70", "Te 3.42 1.46 -1.70", "Te -3.49 1.42 1.68", "Te -3.49 1.42 -1.68", "Mo -1.92 -3.67 0.00", "Mo 1.82 -3.71 0.00"], "next_states_found": [{"higher_by_eV": {"HSE06": 0.03}, "net_spin_μB": 1, "structure": "One Mo lies in the sheet's middle plane, in a hollow, with 1 Ti at 2.45 Å, 2 Mo at 2.53 Å and 6 Te at 2.71 Å. One Ti lies 0.48 Å sideways from a site of Mo, with 5 Mo at 2.45, 3.15 (×2) and 3.67 (×2) Å and 6 Te at 2.61 (×2) and 2.97 (×4) Å."}, {"higher_by_eV": {"HSE06": 0.1}, "net_spin_μB": 3, "structure": "One Mo lies in the sheet's middle plane, in a hollow, with 2 Mo at 2.58 Å, 6 Te at 2.67 (×2), 2.73 (×2) and 2.82 (×2) Å and 1 Ti at 2.90 Å. One Ti lies in the sheet's middle plane, in a hollow, with 3 Mo at 2.59, 2.69 and 2.90 Å and 6 Te at 2.66 (×2), 2.80 (×2) and 2.95 (×2) Å. A site of Mo is empty, and around it Te–Te is 3.51, 3.64, 3.74, 3.77 (×2), 3.84 (×2) and 3.91 (×2) Å, against 3.51 and 3.57 Å in the perfect sheet."}]}, {"charge": -2, "method": "HSE06", "net_spin_μB": 0, "structure": "One Mo lies in the sheet's middle plane, in a hollow, with 2 Mo at 2.58 Å, 6 Te at 2.67 (×2), 2.72 (×2) and 2.79 (×2) Å and 1 Ti at 2.85 Å. One Ti lies in the sheet's middle plane, in a hollow, with 3 Mo at 2.64, 2.68 and 2.85 Å and 6 Te at 2.67 (×2), 2.78 (×2) and 2.96 (×2) Å. A site of Mo is empty, and around it Te–Te is 3.43, 3.63, 3.65 (×2), 3.71, 3.84 (×2) and 3.94 (×2) Å, against 3.51 and 3.57 Å in the perfect sheet.", "largest_moments_μB": ["Mo -0.72", "Mo 0.71", "Mo 0.08", "Mo -0.08", "Mo -0.06", "Ti 0.05"], "Bader_charges_e": ["Mo +0.45", "Ti +1.34"], "one_electron_levels_in_the_gap_eV": {"HSE06": ["0.08: up, filled, 62% on Mo, 29% on Te, 9% on Ti", "0.35: up, filled, 67% on Mo, 30% on Te", "0.69: up, filled, 63% on Mo, 27% on Te, 10% on Ti", "1.51: up, empty, 74% on Mo, 23% on Te", "0.09: down, filled, 64% on Mo, 28% on Te, 8% on Ti", "0.34: down, filled, 68% on Mo, 29% on Te", "0.69: down, filled, 64% on Mo, 27% on Te, 9% on Ti", "1.49: down, empty, 76% on Mo, 21% on Te"], "r²SCAN+rVV10 with spin–orbit coupling": ["0.09 (×2): filled", "0.34 (×2): filled", "0.62 (×2): filled", "1.01 (×2): empty"]}, "charge_correction_eV": 2.58, "nearest_atoms": ["Mo 1.45 0.37 0.00", "Ti -1.39 0.17 0.00", "Mo 1.70 2.94 0.00", "Mo 3.74 -0.82 0.00", "Mo -3.84 -0.82 0.00", "Te 1.72 -1.66 1.71", "Te 1.72 -1.66 -1.71", "Te -1.93 -1.68 1.86", "Te -1.93 -1.68 -1.86", "Mo -1.80 2.82 0.00", "Te -0.02 1.77 1.81", "Te -0.02 1.77 -1.81", "Te 3.39 1.43 1.71", "Te 3.39 1.43 -1.70", "Te -3.50 1.39 1.68", "Te -3.50 1.39 -1.67", "Mo -1.90 -3.70 0.00", "Mo 1.77 -3.76 0.00"], "next_states_found": [{"higher_by_eV": {"HSE06": 0.13}, "net_spin_μB": 2, "structure": "One Mo lies in the sheet's middle plane, in a hollow, with 2 Mo at 2.60 Å, 6 Te at 2.67 (×2), 2.73 (×2) and 2.80 (×2) Å and 1 Ti at 2.90 Å. One Ti lies in the sheet's middle plane, in a hollow, with 3 Mo at 2.60, 2.68 and 2.90 Å and 6 Te at 2.66 (×2), 2.78 (×2) and 2.94 (×2) Å. A site of Mo is empty, and around it Te–Te is 3.45, 3.61, 3.73, 3.79 (×2), 3.89 (×2) and 3.92 (×2) Å, against 3.51 and 3.57 Å in the perfect sheet. Its moments are opposed (a broken-symmetry state), so this isn't a true gap between multiplets."}, {"higher_by_eV": {"HSE06": 0.18}, "net_spin_μB": 4, "structure": "One Mo lies in the sheet's middle plane, in a hollow, with 2 Mo at 2.60 Å, 6 Te at 2.67 (×2), 2.73 (×2) and 2.81 (×2) Å and 1 Ti at 2.91 Å. One Ti lies in the sheet's middle plane, in a hollow, with 3 Mo at 2.59, 2.68 and 2.91 Å and 6 Te at 2.66 (×2), 2.78 (×2) and 2.94 (×2) Å. A site of Mo is empty, and around it Te–Te is 3.47, 3.66, 3.72, 3.79 (×2), 3.85 (×2) and 3.90 (×2) Å, against 3.51 and 3.57 Å in the perfect sheet."}]}], "lowest_neutral_shapes_of_the_search": [{"method": "r²SCAN+rVV10, roughly, in the small cell", "above_the_lowest_eV": 0.0, "net_spin_μB": 0, "structure": "One Mo lies in the sheet's middle plane, in a hollow, with 1 Ti at 2.47 Å, 2 Mo at 2.51 Å and 6 Te at 2.72 (×4) and 2.76 (×2) Å. One Ti lies 0.55 Å sideways from a site of Mo, with 5 Mo at 2.47, 3.12, 3.14, 3.60 and 3.67 Å and 6 Te at 2.62 (×2), 2.97 (×2) and 3.01 (×2) Å. Of the host's atoms, these have drawn together: Mo–Mo from 3.54 to 3.16 Å and Mo–Mo from 3.54 to 3.18 Å."}, {"method": "r²SCAN+rVV10, roughly, in the small cell", "above_the_lowest_eV": 0.16, "net_spin_μB": 0, "structure": "One Ti lies in the sheet's middle plane, in a hollow, with 3 Mo at 2.45 Å and 6 Te at 2.74 Å. Of the host's atoms, these have drawn together: Mo–Mo from 3.54 to 3.18 Å (×2)."}, {"method": "r²SCAN+rVV10, roughly, in the small cell", "above_the_lowest_eV": 0.38, "net_spin_μB": 0, "structure": "One Mo lies in the sheet's middle plane, in a hollow, with 2 Mo at 2.59 and 2.62 Å, 6 Te at 2.68 (×2), 2.73 (×2) and 2.82 (×2) Å and 1 Ti at 2.89 Å. One Ti lies in the sheet's middle plane, in a hollow, with 4 Mo at 2.61, 2.77, 2.89 and 3.76 Å and 6 Te at 2.65 (×2), 2.79 (×2) and 2.98 (×2) Å. A site of Mo is empty, and around it Te–Te is 3.60, 3.67, 3.80 (×3), 3.84 (×2) and 3.88 (×2) Å, against 3.54 and 3.59 Å in the perfect sheet. Of the host's atoms, these have drawn together: Mo–Mo from 3.54 to 3.18 Å (×2) and Mo–Mo from 3.54 to 3.19 Å."}, {"method": "r²SCAN+rVV10, roughly, in the small cell", "above_the_lowest_eV": 0.8, "net_spin_μB": 4, "structure": "One Mo lies in the sheet's middle plane, in a hollow, with 2 Mo at 2.62 Å, 6 Te at 2.68 (×2), 2.74 (×2) and 2.82 (×2) Å and 1 Ti at 2.84 Å. One Ti lies in the sheet's middle plane, in a hollow, with 4 Mo at 2.63, 2.84 (×2) and 3.74 Å and 6 Te at 2.64 (×2), 2.83 (×2) and 3.01 (×2) Å. A site of Mo is empty, and around it Te–Te is 3.53, 3.63, 3.81 (×2), 3.83, 3.87 (×2) and 3.94 (×2) Å, against 3.54 and 3.59 Å in the perfect sheet."}], "run_times": ["r²SCAN+rVV10 single point in our DFT code (36 atoms): 14 s on 4 vCPUs (AMD EPYC).", "r²SCAN+rVV10 rough relaxations of the search, up to eight in turn, in our DFT code, 23 runs (37 atoms): 79 to 1,159 s each on 4 vCPUs (AMD EPYC).", "relaxations with a learned potential, and not DFT (37 atoms): 6 s on one shared H100.", "relaxations with the learned potential PET-MAD, and not DFT (37 atoms): 76 s on 16 vCPUs (Intel Xeon).", "r²SCAN+rVV10 single point in our DFT code, 7 runs (108 to 109 atoms): 43 to 351 s each on 16 vCPUs (AMD EPYC).", "r²SCAN+rVV10 relaxation in our DFT code, 20 runs (109 atoms): 82 to 643 s each on 16 vCPUs (AMD EPYC, Intel Xeon).", "HSE06 single point in our DFT code (108 atoms): 14 s on one H100.", "HSE06 relaxation in our DFT code, 15 runs (109 atoms): 14 to 49 s each on one H200.", "HSE06 relaxation in our DFT code (109 atoms): 20 s on one H100.", "HSE06 relaxation in our DFT code, 4 runs (109 atoms): 245 to 1,753 s each on 16 vCPUs (AMD EPYC, Intel Xeon).", "HSE06 search for a lower electronic state in our DFT code, 2 runs (109 atoms): 6,691 to 8,828 s each on 32 vCPUs (AMD EPYC, Intel Xeon).", "r²SCAN+rVV10 search for a lower electronic state in our DFT code, 5 runs (109 atoms): 435 to 1,860 s each on 16 vCPUs (AMD EPYC).", "screened hybrid single point in our DFT code (108 atoms): 31 s on one H200.", "screened hybrid single point with a search for a lower electronic state in our DFT code (109 atoms): 6,504 s on 32 vCPUs (Intel Xeon).", "rev-vdW-DF2 single point in our DFT code (108 atoms): 26 s on 16 vCPUs (AMD EPYC).", "rev-vdW-DF2 relaxation with a search for a lower electronic state in our DFT code, 5 runs (109 atoms): 97 to 361 s each on 16 vCPUs (AMD EPYC, Intel Xeon).", "r²SCAN+rVV10 spin–orbit single point in our DFT code (108 atoms): 15 s on one H200.", "r²SCAN+rVV10 spin–orbit single point with a search for a lower electronic state in our DFT code (109 atoms): 481 s on 32 vCPUs (Intel Xeon).", "HSE06 search for a lower electronic state in our DFT code, 4 runs (109 atoms): 57 to 71 s each on one H200.", "screened hybrid single point with a search for a lower electronic state in our DFT code, 4 runs (109 atoms): 54 to 179 s each on one H200.", "r²SCAN+rVV10 spin–orbit single point with a search for a lower electronic state in our DFT code, 4 runs (109 atoms): 22 to 82 s each on one H200.", "HSE06 search for a lower electronic state in our DFT code, 2 runs (109 atoms): 66 s each on one H100."]}